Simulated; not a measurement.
{"formula": "Zr3Pt2AuZn3", "space_group": "P-62m", "property": "relaxed structure and formation energy", "method": {"name": "r²SCAN", "program": "dft", "known_error": "On alloys and other crystals with few anions or none in our tests, it missed measured formation enthalpies by 0.05 eV per atom and volumes by 1.5% on average. Its competing phases and elements may have used any of our builds. Put on one zero, their energies agreed within 0.13 meV per atom in nine of ten, but about one magnetic run in fifty ended in another state."}, "notes": ["A learned potential took the relaxation's first steps, and DFT finished it. No distortion of lower symmetry was looked for, except any that an order of spins or orbitals brings, so the crystal may be unstable against one.", "The values with spin–orbit coupling rest on a further run, with no atom moved. All the others leave it out.", "The hull is built from a list of measured and predicted phases of these elements, in the same method. Most of those were relaxed by a learned potential and then loosely by DFT, which in a few left the potential's cell as it was.", "In our tests the cohesive energies of 22 transition metals missed by 0.4 eV per atom on average, and a compound carries its elements' errors in proportion.", "The states at the Fermi level are averaged over about 0.1 eV.", "The formation energy is relative to ω-Zr (lower in r²SCAN than its usual form), fcc Pt, fcc Au and hcp Zn.", "Our list of phases has no other structure of this formula, so none was compared."], "structure": {"cell": {"a": 7.259, "c": 3.471}, "sites": [["Zr", "3f", 0.4019, 0, 0], ["Pt", "2d", "1/3", "2/3", 0.5], ["Au", "1a", 0, 0, 0], ["Zn", "3g", 0.7281, 0, 0.5]], "relaxed_in": "r²SCAN", "before_relaxation": {"source": "a calculated one from the Open Quantum Materials Database", "space_group": "P-62m", "cell": {"a": 7.376, "c": 3.42}, "sites": [["Zr", "3f", 0.3968, 0, 0], ["Pt", "2d", "1/3", "2/3", 0.5], ["Au", "1a", 0, 0, 0], ["Zn", "3g", 0.723, 0, 0.5]]}}, "values": {"formation_energy_eV_per_atom": -0.805, "energy_above_hull_meV_per_atom": 0, "cohesive_energy_eV_per_atom": 4.83, "band_gap_eV": 0.0, "states_at_fermi_level_per_eV_per_atom": 0.58, "unenhanced_sommerfeld_coefficient_mJ_per_K2_per_mol_of_atoms": 1.36, "density_g_per_cm3": 11.08, "volume_Å3_per_atom": 17.6, "magnetic_order": "none", "formation_energy_with_spin_orbit_eV_per_atom": -0.814, "band_gap_with_spin_orbit_eV": 0.0, "states_at_fermi_level_with_spin_orbit_per_eV_per_atom": 0.58, "dimensions_of_bonding": 3, "is_polar": false, "nearest_neighbours_Å": {"Au–Zn": 2.63, "Pt–Zn": 2.67, "Zr–Pt": 2.81}, "neighbours": {"Zr": "4 Pt at 2.81 Å, 1 Au at 2.92 Å, 6 Zn (2 at 2.94 and 4 at 3.11 Å) and 2 Zr at 3.47 Å", "Pt": "3 Zn at 2.67 Å and 6 Zr at 2.81 Å", "Au": "6 Zn at 2.63 Å and 3 Zr at 2.92 Å", "Zn": "2 Au at 2.63 Å, 2 Pt at 2.67 Å and 6 Zr (2 at 2.94 and 4 at 3.11 Å)"}, "shortest_distances_of_other_pairs_Å": {"Zn–Zn": 3.42, "Pt–Pt": 3.47, "Au–Au": 3.47}, "lowest_mixture_of_other_formulas": [{"formula": "ZrPtZn", "space_group": "Cmcm", "share_of_atoms": 0.667, "formation_energy_eV_per_atom": -0.914, "structure_is_from": "Alexandria"}, {"formula": "ZrAuZn", "space_group": "P6_3/mmc", "share_of_atoms": 0.333, "formation_energy_eV_per_atom": -0.536, "structure_is_from": "Alexandria"}], "energy_above_that_mixture_meV_per_atom": -17}, "notes_on_the_results": {"notes": ["The relaxed crystal is itself among the listed phases, one from OQMD.", "No lower state came from starting with parallel or opposed spins."]}, "run_times": {"relaxation_and_ground_state": ["The learned potential PET-MAD, first guess at the structure, which DFT may not use (9 atoms): 15 s on 4 vCPUs (AMD EPYC).", "r²SCAN single point, 9 runs: from 9 s (9 atoms, 250 k-points, light settings) to 35 s (18 atoms, 5×5×5 k-mesh, spin-polarised, light settings) on 4 vCPUs, summing to 2.9 min.", "r²SCAN single point, 3 runs (18 atoms, 180 k-points, spin-polarised, light settings): 24 to 39 s each on 16 vCPUs (AMD EPYC), summing to 92 s.", "r²SCAN relaxation (9 atoms, 275 k-points, 4 steps): 20 s on 4 vCPUs (AMD EPYC).", "r²SCAN relaxation (9 atoms, 686 k-points, 4 steps): 15 s on 16 vCPUs (AMD EPYC).", "r²SCAN single point with band energies (9 atoms, 396 k-points, bands at 140 k-points): 10 s on 16 vCPUs (AMD EPYC).", "r²SCAN single point with density of states (9 atoms, 144 k-points, 1,152-point k-mesh for the density of states): 27 s on 4 vCPUs (AMD EPYC).", "r²SCAN+SOC single point with density of states (9 atoms, 144 k-points, 1,152-point k-mesh for the density of states): 25 s on 16 vCPUs (AMD EPYC).", "Together these used 53 vCPU-minutes."]}}